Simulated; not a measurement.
{"formula": "LaCo2BC", "space_group": "Cmcm", "property": "band gap", "method": {"name": "HSE06, without phonons or spin–orbit coupling", "program": "dft", "known_error": "In our tests HSE06 closed several narrow gaps, of up to 0.3 eV, and an optical one of 0.75 eV. A zero can also be false where the real crystal has a lower symmetry."}, "caution": "Some of these results are doubtful; see the notes after them.", "values": {"band_gap_eV": 0.0}, "structure": {"cell": {"a": 3.898, "b": 10.044, "c": 6.554}, "sites": [["La", "4c", 0, 0.4484, 0.25], ["Co", "8f", 0, 0.1734, 0.0565], ["B", "4c", 0, 0.7351, 0.25], ["C", "4a", 0, 0, 0]], "relaxed_in": "r²SCAN", "starting_structure": "a guess, made by putting other elements into a structure that a learned potential had relaxed, and scaling its cell"}, "ground_state": {"method": "r²SCAN", "program": "dft", "energy_above_hull_meV_per_atom": 367, "band_gap_eV": 0.0, "magnetic_order": "antiferromagnetic"}, "notes_on_the_results": {"notes": ["The moments change markedly in HSE06: one on Co is 1.74 μB, against 0.87 μB in r²SCAN.", "In a metal a hybrid usually overstates the moments of d electrons, so the larger moment needn't be the right one.", "The remaining notes are on the crystal's structure and ground state.", "DFT often gives a metal weak moments that the real one lacks, so this one's may not be real."]}, "run_times": {"this_property": ["HSE06 single point with band energies (20 atoms, 72 k-points, bands at 13 k-points, spin-polarised): 2.2 min on 16 vCPUs (AMD EPYC).", "HSE06 single point (20 atoms, 72 k-points, spin-polarised): 81 s on 16 vCPUs (AMD EPYC).", "Together these used 58 vCPU-minutes."]}}